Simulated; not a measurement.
{"series": "The resistivity of foreign atoms between the sites of Al3Lu", "what_changes": "the foreign element", "about": "These values are gathered from the members' own records, and the series may have further members that aren't given here. A pair of members is compared in the methods that have both. The methods disagree on it if two put it in opposite orders, each by more than any stated margin, and it's otherwise too close to tell if one is within that margin. Signs are counted likewise. A percentage is null where the mean size is within the margin. Agreement between methods doesn't show that they're right.", "quantities": [{"quantity": "the added resistivity in the dilute limit, in µΩ·cm per at.%, as a mean over directions", "methods_and_checks": ["The cold residual resistivity of a lone relaxed defect, by plane-wave PAW DFT, with no spin–orbit coupling. This method passed its lab check on elemental metals. The main method differed from the measured residual resistivities of 67 solutes and vacancies, in 12 elemental metals, by 30% on average, where our limit for passing is 35%. The 6 vacancies were off by a factor of 1.6 on average (5 too high), and the 12 solutes in cobalt by a factor of 1.6 on average (11 too low). The worst was a magnetic solute, too low by a factor of 4.9 in r²SCAN, but within a quarter in three other functionals. The main method differed from 6 less certain values, among them Ru's only two, by a factor of 2.3 on average. We found no measurement for Rh, Ir or a compound."], "members": [{"member": "C", "r²SCAN": 14.7, "PBEsol": 13.1, "RPBE": 11.5, "LAK": 14.6}, {"member": "N", "r²SCAN": 16.2, "PBEsol": 14.8, "RPBE": 13.2, "LAK": 15.9}, {"member": "O", "r²SCAN": 14.2, "PBEsol": 14.0, "RPBE": 13.9, "LAK": 14.1}, {"member": "Cl begun between the sites, with a host atom displaced", "note": "A host atom has moved 2.36 Å from its site, so the name says only how the defect began, and the method is less reliable for it. Its r²SCAN energy of formation is about 0.3 eV lower than in the small cell, and so may not have converged.", "r²SCAN": 33.4, "PBEsol": 31.2, "RPBE": 30.7, "LAK": 34.5}], "agreement": {"margin": 0.1, "all methods": {"on_each_member's_sign": {"agree": 4, "disagree": 0}, "on_each_pair's_order": {"agree": 4, "disagree": 2}}, "PBEsol against r²SCAN": {"on_each_member's_sign": {"agree": 4, "disagree": 0}, "on_each_pair's_order": {"agree": 5, "disagree": 1}, "mean_difference": -1.35, "mean_absolute_difference_as_percent_of_the_mean_size": 6.9, "mean_absolute_difference_in_changes_between_members_as_percent_of_their_mean_size": 10.5}, "RPBE against r²SCAN": {"on_each_member's_sign": {"agree": 4, "disagree": 0}, "on_each_pair's_order": {"agree": 4, "disagree": 2}, "mean_difference": -2.3, "mean_absolute_difference_as_percent_of_the_mean_size": 11.7, "mean_absolute_difference_in_changes_between_members_as_percent_of_their_mean_size": 15.2}, "LAK against r²SCAN": {"on_each_member's_sign": {"agree": 4, "disagree": 0}, "on_each_pair's_order": {"agree": 6, "disagree": 0}, "mean_difference": 0.15, "mean_absolute_difference_as_percent_of_the_mean_size": 2.0, "mean_absolute_difference_in_changes_between_members_as_percent_of_their_mean_size": 7.1}}}]}